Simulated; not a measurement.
{"formula": "La4Rh3Cu", "space_group": "Pmm2", "property": "electric field gradients and quadrupole couplings", "method": {"name": "r²SCAN", "program": "dft", "known_error": "In our tests on 74 crystals, 83 quadrupole couplings of various elements lay typically 10% from the measured ones, and within 25% four times in five, though small ones can be far off."}, "notes": ["The gradients are for atoms at rest. Vzz is the tensor's principal value of largest size. A coupling is the size of eQVzz/h, for the isotope's tabulated quadrupole moment Q (Stone, IAEA, INDC(NDS)-0833, 2021). A site's number counts its element's sites in the structure's order."], "caution": "Some of these results are doubtful; see the notes after them.", "values": {"sites": {"La1": {"Vzz_1e21_V_per_m2": 2.5, "asymmetry": 0.06, "isotope": "139La", "quadrupole_coupling_size_MHz": 12.5, "highest_NQR_line_MHz": 2.67}, "La2": {"Vzz_1e21_V_per_m2": 3.65, "asymmetry": 0.6, "isotope": "139La", "quadrupole_coupling_size_MHz": 18.2, "highest_NQR_line_MHz": 3.75}, "La3": {"Vzz_1e21_V_per_m2": -3.03, "asymmetry": 0.63, "isotope": "139La", "quadrupole_coupling_size_MHz": 15.1, "highest_NQR_line_MHz": 3.1}, "La4": {"Vzz_1e21_V_per_m2": -3.16, "asymmetry": 0.32, "isotope": "139La", "quadrupole_coupling_size_MHz": 15.7, "highest_NQR_line_MHz": 3.34}, "Rh1": {"Vzz_1e21_V_per_m2": 2.86, "asymmetry": 0.06}, "Rh2": {"Vzz_1e21_V_per_m2": 3.58, "asymmetry": 0.47}, "Rh3": {"Vzz_1e21_V_per_m2": 4.63, "asymmetry": 0.89}, "Cu": {"Vzz_1e21_V_per_m2": 4.97, "asymmetry": 0.27, "Vzz_axis": "along a", "isotope": "63Cu", "quadrupole_coupling_size_MHz": 26.4, "highest_NQR_line_MHz": 13.4}}}, "structure": {"cell": {"a": 3.986, "b": 4.365, "c": 11.021}, "sites": [["La", "1a", 0, 0, 0], ["La", "1b", 0, 0.5, 0.2804], ["La", "1c", 0.5, 0, 0.5006], ["La", "1d", 0.5, 0.5, 0.7675], ["Rh", "1a", 0, 0, 0.737], ["Rh", "1b", 0, 0.5, 0.5427], ["Rh", "1c", 0.5, 0, 0.2117], ["Cu", "1d", 0.5, 0.5, 0.0674]], "relaxed_in": "r²SCAN", "starting_structure": "a calculated one from the Alexandria database"}, "ground_state": {"method": "r²SCAN", "program": "dft", "energy_above_hull_meV_per_atom": 24, "magnetic_order": "none"}, "notes_on_the_results": {"notes": ["By Löwdin's projections, Cu's d orbitals hold 9.70 electrons, and dxy + dx²−y² − (dxz + dyz)/2 − dz² is 0.00, with z along the axis of Vzz. These counts move charge from anions to cations, so they compare only between sites with like neighbours, and to about 0.03 electron. A positive imbalance makes Vzz more positive, but uneven p orbitals, which aren't counted, often outweigh it.", "At La1, La2, La3, La4, Rh1, Rh2 and Rh3, a coarser mesh of k-points may change the gradient by up to a quarter, or by 0.04 × 10²¹ V/m² where it is small.", "Where the asymmetry is near 1, Vzz's sign and axis say little."]}, "run_times": {"this_property": ["r²SCAN single point with electric field gradients, 2 runs (8 atoms): 26 s (968 k-points) and 44 s (2,100 k-points) on 16 vCPUs (AMD EPYC).", "r²SCAN single point (8 atoms, 432 k-points): 68 s on 4 vCPUs (AMD EPYC).", "Together these used 23 vCPU-minutes."]}}